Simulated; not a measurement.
{"material": "amorphous Ga₂O₃ on 4H-SiC", "family": "amorphous insulators on GaN and silicon carbide", "design": {"channel": "4H-SiC", "host": "Ga", "guest": null, "share": 0.1, "nitrogen": 0}, "what": "one periodic stack of amorphous Ga₂O₃ and 4H-SiC(0001), with two interfaces", "formula": "Ga46C120H24O81Si120", "method": "Quenched from the melt with the learned potential PET-MAD, and partly relaxed in r²SCAN with the channel's inner planes held. The barriers use this stack's line-up, HSE06 edges for the channel, and dielectric-dependent PBE0 edges for the vibrating glass. The channel is two mirrored halves, whose backs are capped with hydrogen and face each other across a gap.", "check_against_measurements": {"summary": "Barriers for holes were compared with 18 photoemission values from three groups, mostly of simple oxides on GaN. A change of insulator within one group's values was 0.63 eV off, against 1.03 eV for predicting no change, but among the metal oxides alone it was hardly better than predicting no change. Barriers for electrons failed the same check (1.6 eV off, no better than no change), and oxynitrides, the interface's own dipole and the other properties are unchecked.", "properties": {"barrier for holes": {"bar": "missed, with an error in a change of 0.63 eV, where 0.5 was allowed and predicting no change gives 1.03", "least_change_taken_as_resolved": "0.65 eV"}}, "failed": {"barrier for electrons": "an error in a change of 1.63 eV, against a bar of 0.50 and 1.60 for predicting no change"}}, "known_limit": "Against 12 measured cases on GaN and SiC, ten of this method's conduction edges were within about 0.8 eV, as often high as low. MgO's was about 3 eV too low, and that of an oxide of Al and Ti 1.5 eV too high. So a change in the barrier for electrons between insulators was no better than predicting none.", "caveats": ["By our own rule, a cell is partly crystallised if its cations' strongest Bragg peak is over half a perfect crystal's. Glassy ones have 0.15 to 0.4 of it, and some lie between.", "The hybrid's gaps of these glasses can miss those of real films by about 2 eV either way. Silica's is 9.9 eV against a measured 8.9 (Afanas'ev and Stesmans, 2000), and MgO's barriers on GaN are 2.3 eV for holes and 0.1 for electrons, against a measured 1.2 and 2.8 (Supardan and colleagues, 2019)."], "quench_ps": 14.4, "partly_crystallised": false, "strongest_bragg_peak_of_the_cations": 0.327, "barriers_ev": {"electrons": -0.779, "holes": 2.328}, "r2scan_gap_at_one_k_point_ev": 2.258, "largest_force_left_ev_angstrom": 0.069, "structure_from_learned_potential": {"lattice_angstrom": [[9.228, 5.328, 0.0], [-9.228, 5.328, 0.0], [0.0, 0.0, 44.928]], "sites_fractional": [["Si", 0.0016, 0.5069, 0.6102], ["Si", 0.1672, 0.8394, 0.6106], ["Si", 0.9991, 0.0013, 0.6095], ["Si", 0.1669, 0.3387, 0.6103], ["Si", 0.3345, 0.6691, 0.6102], ["Si", 0.3331, 0.171, 0.6106], ["Si", 0.4993, 0.502, 0.61], ["Si", 0.6658, 0.8344, 0.6089], ["Si", 0.5047, 0.0053, 0.611], ["Si", 0.6679, 0.3377, 0.6107], ["Si", 0.8341, 0.6702, 0.6095], ["Si", 0.8353, 0.1708, 0.6112], ["C", 0.1693, 0.6725, 0.5965], ["C", 0.3354, 0.0043, 0.5972], ["C", 0.1655, 0.1702, 0.5964], ["C", 0.3331, 0.5025, 0.5957], ["C", 0.4998, 0.8354, 0.5962], ["C", 0.4997, 0.3357, 0.5963], ["C", 0.6664, 0.6678, 0.5958], ["C", 0.8331, 0.0026, 0.5962], ["C", 0.6699, 0.1711, 0.5964], ["C", 0.8349, 0.5039, 0.5961], ["C", 0.0009, 0.8365, 0.5953], ["C", 0.0005, 0.3379, 0.5969], ["Si", 0.1673, 0.6679, 0.5543], ["Si", 0.3337, 0.0008, 0.5546], ["Si", 0.1665, 0.1674, 0.5542], ["Si", 0.3331, 0.5002, 0.554], ["Si", 0.4996, 0.8335, 0.5541], ["Si", 0.4998, 0.3335, 0.5543], ["Si", 0.6665, 0.6665, 0.5539], ["Si", 0.8332, 0.0005, 0.5541], ["Si", 0.6673, 0.1674, 0.5544], ["Si", 0.8336, 0.5005, 0.5541], ["Si", 0.0003, 0.8338, 0.5538], ["Si", 0.9998, 0.334, 0.5544], ["C", 0.1667, 0.5, 0.54], ["C", 0.3333, 0.8333, 0.54], ["C", 0.1667, 1.0, 0.54], ["C", 0.3333, 0.3333, 0.54], ["C", 0.5, 0.6667, 0.54], ["C", 0.5, 0.1667, 0.54], ["C", 0.6667, 0.5, 0.54], ["C", 0.8333, 0.8333, 0.54], ["C", 0.6667, 1.0, 0.54], ["C", 0.8333, 0.3333, 0.54], ["C", 0.0, 0.6667, 0.54], ["C", 0.0, 0.1667, 0.54], ["Si", 0.1667, 0.5, 0.4979], ["Si", 0.3333, 0.8333, 0.4979], ["Si", 0.1667, 1.0, 0.4979], ["Si", 0.3333, 0.3333, 0.4979], ["Si", 0.5, 0.6667, 0.4979], ["Si", 0.5, 0.1667, 0.4979], ["Si", 0.6667, 0.5, 0.4979], ["Si", 0.8333, 0.8333, 0.4979], ["Si", 0.6667, 1.0, 0.4979], ["Si", 0.8333, 0.3333, 0.4979], ["Si", 0.0, 0.6667, 0.4979], ["Si", 0.0, 0.1667, 0.4979], ["C", 0.1667, 0.6667, 0.4838], ["C", 0.3333, 0.0, 0.4838], ["C", 0.1667, 0.1667, 0.4838], ["C", 0.3333, 0.5, 0.4838], ["C", 0.5, 0.8333, 0.4838], ["C", 0.5, 0.3333, 0.4838], ["C", 0.6667, 0.6667, 0.4838], ["C", 0.8333, 0.0, 0.4838], ["C", 0.6667, 0.1667, 0.4838], ["C", 0.8333, 0.5, 0.4838], ["C", 0.0, 0.8333, 0.4838], ["C", 0.0, 0.3333, 0.4838], ["Si", 0.1667, 0.6667, 0.4418], ["Si", 0.3333, 0.0, 0.4418], ["Si", 0.1667, 0.1667, 0.4418], ["Si", 0.3333, 0.5, 0.4418], ["Si", 0.5, 0.8333, 0.4418], ["Si", 0.5, 0.3333, 0.4418], ["Si", 0.6667, 0.6667, 0.4418], ["Si", 0.8333, 0.0, 0.4418], ["Si", 0.6667, 0.1667, 0.4418], ["Si", 0.8333, 0.5, 0.4418], ["Si", 0.0, 0.8333, 0.4418], ["Si", 0.0, 0.3333, 0.4418], ["C", 1.0, 0.5, 0.4279], ["C", 0.1667, 0.8333, 0.4279], ["C", 0.0, 0.0, 0.4279], ["C", 0.1667, 0.3333, 0.4279], ["C", 0.3333, 0.6667, 0.4279], ["C", 0.3333, 0.1667, 0.4279], ["C", 0.5, 0.5, 0.4279], ["C", 0.6667, 0.8333, 0.4279], ["C", 0.5, 1.0, 0.4279], ["C", 0.6667, 0.3333, 0.4279], ["C", 0.8333, 0.6667, 0.4279], ["C", 0.8333, 0.1667, 0.4279], ["Si", 1.0, 0.5, 0.3858], ["Si", 0.1667, 0.8333, 0.3858], ["Si", 0.0, 0.0, 0.3858], ["Si", 0.1667, 0.3333, 0.3858], ["Si", 0.3333, 0.6667, 0.3858], ["Si", 0.3333, 0.1667, 0.3858], ["Si", 0.5, 0.5, 0.3858], ["Si", 0.6667, 0.8333, 0.3858], ["Si", 0.5, 1.0, 0.3858], ["Si", 0.6667, 0.3333, 0.3858], ["Si", 0.8333, 0.6667, 0.3858], ["Si", 0.8333, 0.1667, 0.3858], ["C", 0.1667, 0.6667, 0.3718], ["C", 0.3333, 0.0, 0.3718], ["C", 0.1667, 0.1667, 0.3718], ["C", 0.3333, 0.5, 0.3718], ["C", 0.5, 0.8333, 0.3718], ["C", 0.5, 0.3333, 0.3718], ["C", 0.6667, 0.6667, 0.3718], ["C", 0.8333, 0.0, 0.3718], ["C", 0.6667, 0.1667, 0.3718], ["C", 0.8333, 0.5, 0.3718], ["C", 0.0, 0.8333, 0.3718], ["C", 0.0, 0.3333, 0.3718], ["H", 0.1667, 0.6667, 0.3479], ["H", 0.3333, 0.0, 0.3479], ["H", 0.1667, 0.1667, 0.3479], ["H", 0.3333, 0.5, 0.3479], ["H", 0.5, 0.8333, 0.3479], ["H", 0.5, 0.3333, 0.3479], ["H", 0.6667, 0.6667, 0.3479], ["H", 0.8333, 0.0, 0.3479], ["H", 0.6667, 0.1667, 0.3479], ["H", 0.8333, 0.5, 0.3479], ["H", 0.0, 0.8333, 0.3479], ["H", 0.0, 0.3333, 0.3479], ["Si", 0.9999, 0.5027, 0.9983], ["Si", 0.17, 0.8353, 0.9993], ["Si", 0.0007, 0.9996, 0.9998], ["Si", 0.1635, 0.3335, 0.001], ["Si", 0.3361, 0.6714, 0.9985], ["Si", 0.3338, 0.174, 0.9997], ["Si", 0.5004, 0.5017, 0.0001], ["Si", 0.6688, 0.8334, 0.0009], ["Si", 0.5046, 0.0012, 0.0014], ["Si", 0.6656, 0.3328, 0.9986], ["Si", 0.8376, 0.6675, 0.9989], ["Si", 0.833, 0.1655, 0.001], ["C", 0.1692, 0.6685, 0.0134], ["C", 0.3366, 0.0051, 0.0126], ["C", 0.1672, 0.1683, 0.0143], ["C", 0.3327, 0.5023, 0.0133], ["C", 0.5018, 0.8342, 0.0144], ["C", 0.501, 0.3358, 0.0139], ["C", 0.6685, 0.667, 0.0133], ["C", 0.834, 0.9994, 0.0146], ["C", 0.6678, 0.1682, 0.0143], ["C", 0.8319, 0.4982, 0.0134], ["C", 0.0036, 0.835, 0.0138], ["C", 0.9986, 0.3349, 0.0136], ["Si", 0.1669, 0.6667, 0.0555], ["Si", 0.3336, 0.0009, 0.0557], ["Si", 0.1669, 0.1668, 0.0561], ["Si", 0.333, 0.5007, 0.0557], ["Si", 0.5001, 0.8333, 0.0562], ["Si", 0.5004, 0.334, 0.0559], ["Si", 0.6673, 0.6665, 0.0557], ["Si", 0.8334, 0.9996, 0.0562], ["Si", 0.667, 0.1673, 0.0562], ["Si", 0.833, 0.4995, 0.0554], ["Si", 0.0006, 0.8333, 0.0557], ["Si", 0.9997, 0.334, 0.0559], ["C", 0.1667, 0.5, 0.0699], ["C", 0.3333, 0.8333, 0.0699], ["C", 0.1667, 1.0, 0.0699], ["C", 0.3333, 0.3333, 0.0699], ["C", 0.5, 0.6667, 0.0699], ["C", 0.5, 0.1667, 0.0699], ["C", 0.6667, 0.5, 0.0699], ["C", 0.8333, 0.8333, 0.0699], ["C", 0.6667, 1.0, 0.0699], ["C", 0.8333, 0.3333, 0.0699], ["C", 0.0, 0.6667, 0.0699], ["C", 0.0, 0.1667, 0.0699], ["Si", 0.1667, 0.5, 0.1121], ["Si", 0.3333, 0.8333, 0.1121], ["Si", 0.1667, 1.0, 0.1121], ["Si", 0.3333, 0.3333, 0.1121], ["Si", 0.5, 0.6667, 0.1121], ["Si", 0.5, 0.1667, 0.1121], ["Si", 0.6667, 0.5, 0.1121], ["Si", 0.8333, 0.8333, 0.1121], ["Si", 0.6667, 1.0, 0.1121], ["Si", 0.8333, 0.3333, 0.1121], ["Si", 0.0, 0.6667, 0.1121], ["Si", 0.0, 0.1667, 0.1121], ["C", 0.1667, 0.6667, 0.1261], ["C", 0.3333, 0.0, 0.1261], ["C", 0.1667, 0.1667, 0.1261], ["C", 0.3333, 0.5, 0.1261], ["C", 0.5, 0.8333, 0.1261], ["C", 0.5, 0.3333, 0.1261], ["C", 0.6667, 0.6667, 0.1261], ["C", 0.8333, 0.0, 0.1261], ["C", 0.6667, 0.1667, 0.1261], ["C", 0.8333, 0.5, 0.1261], ["C", 0.0, 0.8333, 0.1261], ["C", 0.0, 0.3333, 0.1261], ["Si", 0.1667, 0.6667, 0.1681], ["Si", 0.3333, 0.0, 0.1681], ["Si", 0.1667, 0.1667, 0.1681], ["Si", 0.3333, 0.5, 0.1681], ["Si", 0.5, 0.8333, 0.1681], ["Si", 0.5, 0.3333, 0.1681], ["Si", 0.6667, 0.6667, 0.1681], ["Si", 0.8333, 0.0, 0.1681], ["Si", 0.6667, 0.1667, 0.1681], ["Si", 0.8333, 0.5, 0.1681], ["Si", 0.0, 0.8333, 0.1681], ["Si", 0.0, 0.3333, 0.1681], ["C", 1.0, 0.5, 0.182], ["C", 0.1667, 0.8333, 0.182], ["C", 0.0, 0.0, 0.182], ["C", 0.1667, 0.3333, 0.182], ["C", 0.3333, 0.6667, 0.182], ["C", 0.3333, 0.1667, 0.182], ["C", 0.5, 0.5, 0.182], ["C", 0.6667, 0.8333, 0.182], ["C", 0.5, 1.0, 0.182], ["C", 0.6667, 0.3333, 0.182], ["C", 0.8333, 0.6667, 0.182], ["C", 0.8333, 0.1667, 0.182], ["Si", 1.0, 0.5, 0.2242], ["Si", 0.1667, 0.8333, 0.2242], ["Si", 0.0, 0.0, 0.2242], ["Si", 0.1667, 0.3333, 0.2242], ["Si", 0.3333, 0.6667, 0.2242], ["Si", 0.3333, 0.1667, 0.2242], ["Si", 0.5, 0.5, 0.2242], ["Si", 0.6667, 0.8333, 0.2242], ["Si", 0.5, 1.0, 0.2242], ["Si", 0.6667, 0.3333, 0.2242], ["Si", 0.8333, 0.6667, 0.2242], ["Si", 0.8333, 0.1667, 0.2242], ["C", 0.1667, 0.6667, 0.2382], ["C", 0.3333, 0.0, 0.2382], ["C", 0.1667, 0.1667, 0.2382], ["C", 0.3333, 0.5, 0.2382], ["C", 0.5, 0.8333, 0.2382], ["C", 0.5, 0.3333, 0.2382], ["C", 0.6667, 0.6667, 0.2382], ["C", 0.8333, 0.0, 0.2382], ["C", 0.6667, 0.1667, 0.2382], ["C", 0.8333, 0.5, 0.2382], ["C", 0.0, 0.8333, 0.2382], ["C", 0.0, 0.3333, 0.2382], ["H", 0.1667, 0.6667, 0.262], ["H", 0.3333, 0.0, 0.262], ["H", 0.1667, 0.1667, 0.262], ["H", 0.3333, 0.5, 0.262], ["H", 0.5, 0.8333, 0.262], ["H", 0.5, 0.3333, 0.262], ["H", 0.6667, 0.6667, 0.262], ["H", 0.8333, 0.0, 0.262], ["H", 0.6667, 0.1667, 0.262], ["H", 0.8333, 0.5, 0.262], ["H", 0.0, 0.8333, 0.262], ["H", 0.0, 0.3333, 0.262], ["O", 0.004, 0.6762, 0.7446], ["O", 0.6968, 0.1532, 0.7966], ["O", 0.512, 0.8563, 0.6951], ["O", 0.3364, 0.6591, 0.6473], ["Ga", 0.8484, 0.6818, 0.727], ["O", 0.6458, 0.3115, 0.9623], ["O", 0.8466, 0.0652, 0.9152], ["O", 0.4473, 0.9049, 0.8581], ["Ga", 0.6426, 0.5133, 0.7859], ["O", 0.5178, 0.0078, 0.6466], ["O", 0.3215, 0.376, 0.8575], ["O", 0.659, 0.5336, 0.7455], ["O", 0.662, 0.8305, 0.9637], ["O", 0.9799, 0.8256, 0.6919], ["Ga", 0.564, 0.8392, 0.8747], ["Ga", 0.8144, 0.0821, 0.7834], ["Ga", 0.3646, 0.6988, 0.759], ["Ga", 0.9913, 0.1921, 0.6813], ["Ga", 0.6807, 0.8509, 0.7264], ["Ga", 0.4788, 0.0742, 0.8772], ["Ga", 0.304, 0.7956, 0.8274], ["O", 0.0024, 0.2886, 0.87], ["Ga", 0.6853, 0.1783, 0.7371], ["O", 0.2304, 0.4319, 0.7993], ["Ga", 0.1704, 0.5156, 0.6718], ["O", 0.3251, 0.8388, 0.7455], ["O", 0.8527, 0.7487, 0.8494], ["O", 0.1775, 0.7066, 0.9137], ["Ga", 0.1493, 0.232, 0.8731], ["O", 0.8274, 0.9366, 0.8016], ["Ga", 0.4785, 0.4921, 0.7266], ["O", 0.4035, 0.7314, 0.7996], ["O", 0.3901, 0.1489, 0.8544], ["Ga", 0.3314, 0.8509, 0.7036], ["O", 0.5065, 0.6705, 0.8555], ["Ga", 0.1598, 0.0065, 0.673], ["O", 0.9577, 0.3799, 0.8115], ["O", 0.1531, 0.3204, 0.9642], ["O", 0.5915, 0.3161, 0.8038], ["Ga", 0.0836, 0.7216, 0.8817], ["O", 0.3379, 0.9652, 0.8039], ["O", 0.6723, 0.7146, 0.696], ["Ga", 0.3374, 0.144, 0.7313], ["O", 0.159, 0.1743, 0.6905], ["O", 0.1798, 0.8316, 0.9627], ["Ga", 0.7633, 0.6331, 0.8835], ["O", 0.3595, 0.6925, 0.9619], ["O", 0.3052, 0.012, 0.699], ["O", 0.7495, 0.9732, 0.8602], ["O", 0.8188, 0.0087, 0.6917], ["O", 0.841, 0.1673, 0.6479], ["O", 0.029, 0.3737, 0.6973], ["Ga", 0.9692, 0.6982, 0.8233], ["Ga", 0.985, 0.9612, 0.771], ["O", 0.2302, 0.5974, 0.8448], ["Ga", 0.686, 0.9925, 0.9413], ["O", 0.5053, 0.1527, 0.7501], ["O", 0.6433, 0.6843, 0.9048], ["O", 0.4876, 0.5014, 0.9634], ["Ga", 0.4591, 0.3324, 0.8353], ["Ga", 0.1145, 0.5086, 0.789], ["O", 0.3695, 0.5065, 0.9159], ["O", 0.3933, 0.028, 0.9158], ["O", 0.3405, 0.3156, 0.747], ["O", 0.5131, 0.003, 0.9636], ["Ga", 0.503, 0.6767, 0.6715], ["Ga", 0.5216, 0.669, 0.9381], ["O", 0.8523, 0.6719, 0.9635], ["O", 0.9285, 0.6877, 0.906], ["Ga", 0.8155, 0.1462, 0.8812], ["O", 0.7061, 0.0181, 0.7476], ["Ga", 0.0034, 0.6681, 0.943], ["O", 0.8302, 0.1517, 0.9646], ["Ga", 0.3814, 0.5729, 0.8235], ["Ga", 0.2185, 0.2743, 0.7801], ["O", 0.071, 0.0627, 0.8508], ["Ga", 0.0413, 0.4544, 0.8493], ["Ga", 0.1625, 0.8291, 0.7671], ["O", 0.6002, 0.457, 0.8702], ["O", 0.8399, 0.8389, 0.7446], ["Ga", 0.9961, 0.6743, 0.67], ["O", 0.1709, 0.0026, 0.7528], ["O", 0.1643, 0.8424, 0.8496], ["O", 0.0016, 0.0057, 0.964], ["O", 0.1597, 0.6694, 0.6937], ["O", 0.1692, 0.5371, 0.7501], ["O", 0.0165, 0.5269, 0.6467], ["O", 0.1632, 0.212, 0.9139], ["Ga", 0.7921, 0.3643, 0.7941], ["O", 0.0178, 0.1543, 0.7715], ["O", 0.1551, 0.8452, 0.6473], ["Ga", 0.3111, 0.3484, 0.9409], ["O", 0.0487, 0.88, 0.8012], ["O", 0.4906, 0.3465, 0.6989], ["O", 0.4891, 0.5034, 0.6465], ["O", 0.8459, 0.528, 0.699], ["O", 0.6762, 0.1947, 0.697], ["O", 0.6678, 0.175, 0.8896], ["Ga", 0.3383, 0.3366, 0.6715], ["Ga", 0.8767, 0.9284, 0.8405], ["O", 0.6637, 0.8269, 0.6458], ["O", 0.3434, 0.1944, 0.962], ["Ga", 0.8312, 0.8417, 0.67], ["O", 0.9942, 0.9943, 0.6463], ["O", 0.3593, 0.5089, 0.6938], ["O", 0.9587, 0.5665, 0.8563], ["O", 0.6709, 0.3469, 0.6459], ["O", 0.0027, 0.5134, 0.9625], ["O", 0.8401, 0.3533, 0.7523], ["Ga", 0.2141, 0.0258, 0.8291], ["Ga", 0.0025, 0.5067, 0.7263], ["O", 0.1291, 0.6882, 0.7992], ["Ga", 0.4743, 0.5229, 0.8819], ["Ga", 0.4896, 0.1594, 0.9452], ["Ga", 0.0044, 0.147, 0.9412], ["O", 0.8408, 0.6808, 0.6459], ["O", 0.3184, 0.1737, 0.647], ["Ga", 0.6672, 0.3623, 0.6854], ["Ga", 0.5021, 0.1214, 0.7909], ["Ga", 0.3375, 0.8334, 0.9356], ["O", 0.5094, 0.6771, 0.7434], ["Ga", 0.664, 0.0378, 0.6729], ["O", 0.526, 0.8511, 0.9165], ["O", 0.1685, 0.35, 0.6475], ["O", 0.5071, 0.5034, 0.8109], ["O", 0.8253, 0.5577, 0.7984], ["O", 0.2951, 0.2003, 0.8069]]}, "structure_after_r2scan": {"lattice_angstrom": [[9.228, 5.328, 0.0], [-9.228, 5.328, 0.0], [0.0, 0.0, 44.928]], "sites_fractional": [["Si", 0.0, 0.5038, 0.6098], ["Si", 0.1661, 0.8366, 0.6104], ["Si", 0.9979, 0.9985, 0.6093], ["Si", 0.1657, 0.3357, 0.61], ["Si", 0.3335, 0.6662, 0.6101], ["Si", 0.3322, 0.168, 0.6104], ["Si", 0.4983, 0.4992, 0.6098], ["Si", 0.6647, 0.8316, 0.6088], ["Si", 0.5036, 0.0022, 0.6111], ["Si", 0.6668, 0.3348, 0.6105], ["Si", 0.8328, 0.6674, 0.6092], ["Si", 0.8343, 0.1679, 0.611], ["C", 0.1683, 0.6699, 0.5966], ["C", 0.3347, 0.0018, 0.5973], ["C", 0.1647, 0.1676, 0.5965], ["C", 0.3322, 0.5, 0.5957], ["C", 0.4988, 0.8329, 0.5963], ["C", 0.4989, 0.3332, 0.5964], ["C", 0.6654, 0.6656, 0.5958], ["C", 0.832, 1.0, 0.5962], ["C", 0.6687, 0.1685, 0.5965], ["C", 0.8334, 0.5013, 0.596], ["C", 0.9999, 0.8341, 0.5953], ["C", 0.9994, 0.3353, 0.5968], ["Si", 0.1672, 0.6675, 0.5542], ["Si", 0.3337, 0.0004, 0.5545], ["Si", 0.1663, 0.1669, 0.5541], ["Si", 0.333, 0.4998, 0.5539], ["Si", 0.4995, 0.833, 0.5541], ["Si", 0.4996, 0.333, 0.5542], ["Si", 0.6663, 0.6661, 0.5538], ["Si", 0.8329, 1.0, 0.554], ["Si", 0.6672, 0.167, 0.5544], ["Si", 0.8334, 0.5001, 0.554], ["Si", 0.0001, 0.8334, 0.5537], ["Si", 0.9996, 0.3335, 0.5542], ["C", 0.1667, 0.5, 0.54], ["C", 0.3333, 0.8333, 0.54], ["C", 0.1667, 1.0, 0.54], ["C", 0.3333, 0.3333, 0.54], ["C", 0.5, 0.6667, 0.54], ["C", 0.5, 0.1667, 0.54], ["C", 0.6667, 0.5, 0.54], ["C", 0.8333, 0.8333, 0.54], ["C", 0.6667, 1.0, 0.54], ["C", 0.8333, 0.3333, 0.54], ["C", 0.0, 0.6667, 0.54], ["C", 0.0, 0.1667, 0.54], ["Si", 0.1667, 0.5, 0.4979], ["Si", 0.3333, 0.8333, 0.4979], ["Si", 0.1667, 1.0, 0.4979], ["Si", 0.3333, 0.3333, 0.4979], ["Si", 0.5, 0.6667, 0.4979], ["Si", 0.5, 0.1667, 0.4979], ["Si", 0.6667, 0.5, 0.4979], ["Si", 0.8333, 0.8333, 0.4979], ["Si", 0.6667, 1.0, 0.4979], ["Si", 0.8333, 0.3333, 0.4979], ["Si", 0.0, 0.6667, 0.4979], ["Si", 0.0, 0.1667, 0.4979], ["C", 0.1667, 0.6667, 0.4838], ["C", 0.3333, 0.0, 0.4838], ["C", 0.1667, 0.1667, 0.4838], ["C", 0.3333, 0.5, 0.4838], ["C", 0.5, 0.8333, 0.4838], ["C", 0.5, 0.3333, 0.4838], ["C", 0.6667, 0.6667, 0.4838], ["C", 0.8333, 0.0, 0.4838], ["C", 0.6667, 0.1667, 0.4838], ["C", 0.8333, 0.5, 0.4838], ["C", 0.0, 0.8333, 0.4838], ["C", 0.0, 0.3333, 0.4838], ["Si", 0.1667, 0.6667, 0.4418], ["Si", 0.3333, 0.0, 0.4418], ["Si", 0.1667, 0.1667, 0.4418], ["Si", 0.3333, 0.5, 0.4418], ["Si", 0.5, 0.8333, 0.4418], ["Si", 0.5, 0.3333, 0.4418], ["Si", 0.6667, 0.6667, 0.4418], ["Si", 0.8333, 0.0, 0.4418], ["Si", 0.6667, 0.1667, 0.4418], ["Si", 0.8333, 0.5, 0.4418], ["Si", 0.0, 0.8333, 0.4418], ["Si", 0.0, 0.3333, 0.4418], ["C", 1.0, 0.5, 0.4279], ["C", 0.1667, 0.8333, 0.4279], ["C", 0.0, 0.0, 0.4279], ["C", 0.1667, 0.3333, 0.4279], ["C", 0.3333, 0.6667, 0.4279], ["C", 0.3333, 0.1667, 0.4279], ["C", 0.5, 0.5, 0.4279], ["C", 0.6667, 0.8333, 0.4279], ["C", 0.5, 1.0, 0.4279], ["C", 0.6667, 0.3333, 0.4279], ["C", 0.8333, 0.6667, 0.4279], ["C", 0.8333, 0.1667, 0.4279], ["Si", 1.0, 0.5, 0.3858], ["Si", 0.1667, 0.8333, 0.3858], ["Si", 0.0, 0.0, 0.3858], ["Si", 0.1667, 0.3333, 0.3858], ["Si", 0.3333, 0.6667, 0.3858], ["Si", 0.3333, 0.1667, 0.3858], ["Si", 0.5, 0.5, 0.3858], ["Si", 0.6667, 0.8333, 0.3858], ["Si", 0.5, 1.0, 0.3858], ["Si", 0.6667, 0.3333, 0.3858], ["Si", 0.8333, 0.6667, 0.3858], ["Si", 0.8333, 0.1667, 0.3858], ["C", 0.1667, 0.6667, 0.3718], ["C", 0.3333, 0.0, 0.3718], ["C", 0.1667, 0.1667, 0.3718], ["C", 0.3333, 0.5, 0.3718], ["C", 0.5, 0.8333, 0.3718], ["C", 0.5, 0.3333, 0.3718], ["C", 0.6667, 0.6667, 0.3718], ["C", 0.8333, 0.0, 0.3718], ["C", 0.6667, 0.1667, 0.3718], ["C", 0.8333, 0.5, 0.3718], ["C", 0.0, 0.8333, 0.3718], ["C", 0.0, 0.3333, 0.3718], ["H", 0.1667, 0.6667, 0.3479], ["H", 0.3333, 0.0, 0.3479], ["H", 0.1667, 0.1667, 0.3479], ["H", 0.3333, 0.5, 0.3479], ["H", 0.5, 0.8333, 0.3479], ["H", 0.5, 0.3333, 0.3479], ["H", 0.6667, 0.6667, 0.3479], ["H", 0.8333, 0.0, 0.3479], ["H", 0.6667, 0.1667, 0.3479], ["H", 0.8333, 0.5, 0.3479], ["H", 0.0, 0.8333, 0.3479], ["H", 0.0, 0.3333, 0.3479], ["Si", 0.9987, 0.5004, 0.9984], ["Si", 0.1688, 0.8332, 0.9994], ["Si", 0.9997, 0.9977, 0.9999], ["Si", 0.1624, 0.3314, 0.0011], ["Si", 0.3348, 0.6687, 0.9988], ["Si", 0.3328, 0.1715, 0.9999], ["Si", 0.4992, 0.4992, 0.0003], ["Si", 0.6677, 0.8307, 0.001], ["Si", 0.5036, 0.9987, 0.0016], ["Si", 0.6645, 0.3305, 0.9986], ["Si", 0.8364, 0.6656, 0.9989], ["Si", 0.832, 0.1635, 0.0011], ["C", 0.168, 0.6665, 0.0134], ["C", 0.3356, 0.0027, 0.0125], ["C", 0.1663, 0.1664, 0.0142], ["C", 0.3317, 0.5001, 0.0133], ["C", 0.5009, 0.8321, 0.0144], ["C", 0.5001, 0.3338, 0.0138], ["C", 0.6675, 0.6647, 0.0133], ["C", 0.833, 0.9974, 0.0146], ["C", 0.667, 0.1662, 0.0142], ["C", 0.831, 0.4966, 0.0133], ["C", 0.0025, 0.8331, 0.0137], ["C", 0.9977, 0.333, 0.0136], ["Si", 0.1667, 0.6663, 0.0555], ["Si", 0.3334, 0.0006, 0.0557], ["Si", 0.1668, 0.1665, 0.0561], ["Si", 0.3327, 0.5002, 0.0557], ["Si", 0.5, 0.833, 0.0563], ["Si", 0.5003, 0.3337, 0.0559], ["Si", 0.6671, 0.6661, 0.0558], ["Si", 0.8332, 0.9992, 0.0562], ["Si", 0.667, 0.167, 0.0562], ["Si", 0.8326, 0.499, 0.0554], ["Si", 0.0005, 0.833, 0.0557], ["Si", 0.9994, 0.3336, 0.0559], ["C", 0.1667, 0.5, 0.0699], ["C", 0.3333, 0.8333, 0.0699], ["C", 0.1667, 1.0, 0.0699], ["C", 0.3333, 0.3333, 0.0699], ["C", 0.5, 0.6667, 0.0699], ["C", 0.5, 0.1667, 0.0699], ["C", 0.6667, 0.5, 0.0699], ["C", 0.8333, 0.8333, 0.0699], ["C", 0.6667, 1.0, 0.0699], ["C", 0.8333, 0.3333, 0.0699], ["C", 0.0, 0.6667, 0.0699], ["C", 0.0, 0.1667, 0.0699], ["Si", 0.1667, 0.5, 0.1121], ["Si", 0.3333, 0.8333, 0.1121], ["Si", 0.1667, 1.0, 0.1121], ["Si", 0.3333, 0.3333, 0.1121], ["Si", 0.5, 0.6667, 0.1121], ["Si", 0.5, 0.1667, 0.1121], ["Si", 0.6667, 0.5, 0.1121], ["Si", 0.8333, 0.8333, 0.1121], ["Si", 0.6667, 1.0, 0.1121], ["Si", 0.8333, 0.3333, 0.1121], ["Si", 0.0, 0.6667, 0.1121], ["Si", 0.0, 0.1667, 0.1121], ["C", 0.1667, 0.6667, 0.1261], ["C", 0.3333, 0.0, 0.1261], ["C", 0.1667, 0.1667, 0.1261], ["C", 0.3333, 0.5, 0.1261], ["C", 0.5, 0.8333, 0.1261], ["C", 0.5, 0.3333, 0.1261], ["C", 0.6667, 0.6667, 0.1261], ["C", 0.8333, 0.0, 0.1261], ["C", 0.6667, 0.1667, 0.1261], ["C", 0.8333, 0.5, 0.1261], ["C", 0.0, 0.8333, 0.1261], ["C", 0.0, 0.3333, 0.1261], ["Si", 0.1667, 0.6667, 0.1681], ["Si", 0.3333, 0.0, 0.1681], ["Si", 0.1667, 0.1667, 0.1681], ["Si", 0.3333, 0.5, 0.1681], ["Si", 0.5, 0.8333, 0.1681], ["Si", 0.5, 0.3333, 0.1681], ["Si", 0.6667, 0.6667, 0.1681], ["Si", 0.8333, 0.0, 0.1681], ["Si", 0.6667, 0.1667, 0.1681], ["Si", 0.8333, 0.5, 0.1681], ["Si", 0.0, 0.8333, 0.1681], ["Si", 0.0, 0.3333, 0.1681], ["C", 1.0, 0.5, 0.182], ["C", 0.1667, 0.8333, 0.182], ["C", 0.0, 0.0, 0.182], ["C", 0.1667, 0.3333, 0.182], ["C", 0.3333, 0.6667, 0.182], ["C", 0.3333, 0.1667, 0.182], ["C", 0.5, 0.5, 0.182], ["C", 0.6667, 0.8333, 0.182], ["C", 0.5, 1.0, 0.182], ["C", 0.6667, 0.3333, 0.182], ["C", 0.8333, 0.6667, 0.182], ["C", 0.8333, 0.1667, 0.182], ["Si", 1.0, 0.5, 0.2242], ["Si", 0.1667, 0.8333, 0.2242], ["Si", 0.0, 0.0, 0.2242], ["Si", 0.1667, 0.3333, 0.2242], ["Si", 0.3333, 0.6667, 0.2242], ["Si", 0.3333, 0.1667, 0.2242], ["Si", 0.5, 0.5, 0.2242], ["Si", 0.6667, 0.8333, 0.2242], ["Si", 0.5, 1.0, 0.2242], ["Si", 0.6667, 0.3333, 0.2242], ["Si", 0.8333, 0.6667, 0.2242], ["Si", 0.8333, 0.1667, 0.2242], ["C", 0.1667, 0.6667, 0.2382], ["C", 0.3333, 0.0, 0.2382], ["C", 0.1667, 0.1667, 0.2382], ["C", 0.3333, 0.5, 0.2382], ["C", 0.5, 0.8333, 0.2382], ["C", 0.5, 0.3333, 0.2382], ["C", 0.6667, 0.6667, 0.2382], ["C", 0.8333, 0.0, 0.2382], ["C", 0.6667, 0.1667, 0.2382], ["C", 0.8333, 0.5, 0.2382], ["C", 0.0, 0.8333, 0.2382], ["C", 0.0, 0.3333, 0.2382], ["H", 0.1667, 0.6667, 0.262], ["H", 0.3333, 0.0, 0.262], ["H", 0.1667, 0.1667, 0.262], ["H", 0.3333, 0.5, 0.262], ["H", 0.5, 0.8333, 0.262], ["H", 0.5, 0.3333, 0.262], ["H", 0.6667, 0.6667, 0.262], ["H", 0.8333, 0.0, 0.262], ["H", 0.6667, 0.1667, 0.262], ["H", 0.8333, 0.5, 0.262], ["H", 0.0, 0.8333, 0.262], ["H", 0.0, 0.3333, 0.262], ["O", 0.9992, 0.6642, 0.7446], ["O", 0.6929, 0.1392, 0.7969], ["O", 0.5096, 0.8478, 0.6952], ["O", 0.3344, 0.6533, 0.6475], ["Ga", 0.8448, 0.6711, 0.7266], ["O", 0.644, 0.3068, 0.9622], ["O", 0.8425, 0.059, 0.9154], ["O", 0.4419, 0.8906, 0.8582], ["Ga", 0.6383, 0.498, 0.7858], ["O", 0.5159, 0.0019, 0.6468], ["O", 0.3178, 0.3619, 0.8579], ["O", 0.6555, 0.5224, 0.7455], ["O", 0.6605, 0.8252, 0.9638], ["O", 0.977, 0.8181, 0.692], ["Ga", 0.5596, 0.8261, 0.8749], ["Ga", 0.8097, 0.0676, 0.7834], ["Ga", 0.36, 0.6864, 0.7586], ["Ga", 0.9897, 0.1854, 0.6803], ["Ga", 0.6761, 0.8392, 0.7263], ["Ga", 0.4754, 0.0619, 0.8768], ["Ga", 0.3002, 0.7823, 0.8272], ["O", 0.9991, 0.2743, 0.8693], ["Ga", 0.6823, 0.1661, 0.7367], ["O", 0.2297, 0.4209, 0.7983], ["Ga", 0.1644, 0.5093, 0.6707], ["O", 0.3208, 0.8265, 0.7452], ["O", 0.8481, 0.7343, 0.8493], ["O", 0.177, 0.702, 0.9137], ["Ga", 0.1455, 0.2179, 0.8734], ["O", 0.8235, 0.9232, 0.8019], ["Ga", 0.4751, 0.4801, 0.7265], ["O", 0.4005, 0.7197, 0.7992], ["O", 0.386, 0.1351, 0.8539], ["Ga", 0.3287, 0.8421, 0.7032], ["O", 0.5012, 0.6575, 0.8555], ["Ga", 0.1594, 0.0015, 0.6724], ["O", 0.9547, 0.3668, 0.8112], ["O", 0.1508, 0.3176, 0.9641], ["O", 0.5869, 0.3022, 0.8035], ["Ga", 0.0801, 0.7099, 0.8818], ["O", 0.334, 0.9518, 0.8037], ["O", 0.6707, 0.7069, 0.6957], ["Ga", 0.3346, 0.1321, 0.7314], ["O", 0.157, 0.168, 0.6903], ["O", 0.1782, 0.8285, 0.9625], ["Ga", 0.7588, 0.6211, 0.8837], ["O", 0.3571, 0.6877, 0.9619], ["O", 0.3022, 0.0032, 0.6989], ["O", 0.7457, 0.9583, 0.8606], ["O", 0.8175, 0.002, 0.6916], ["O", 0.8402, 0.1623, 0.6479], ["O", 0.0265, 0.3671, 0.6969], ["Ga", 0.9653, 0.6841, 0.8232], ["Ga", 0.9808, 0.9477, 0.7708], ["O", 0.2267, 0.5829, 0.844], ["Ga", 0.6835, 0.9863, 0.9418], ["O", 0.5021, 0.1394, 0.75], ["O", 0.6393, 0.6733, 0.9048], ["O", 0.4854, 0.497, 0.9634], ["Ga", 0.4542, 0.319, 0.8355], ["Ga", 0.1112, 0.4953, 0.7887], ["O", 0.3662, 0.4993, 0.9159], ["O", 0.395, 0.023, 0.9157], ["O", 0.3381, 0.3031, 0.747], ["O", 0.5111, 0.9982, 0.9635], ["Ga", 0.5009, 0.6678, 0.671], ["Ga", 0.5188, 0.6625, 0.9384], ["O", 0.8505, 0.6694, 0.9634], ["O", 0.925, 0.6768, 0.9058], ["Ga", 0.8121, 0.1338, 0.8807], ["O", 0.7031, 0.0066, 0.7476], ["Ga", 0.0013, 0.6646, 0.9435], ["O", 0.8284, 0.148, 0.9645], ["Ga", 0.38, 0.5614, 0.823], ["Ga", 0.2141, 0.2604, 0.7798], ["O", 0.0668, 0.048, 0.8511], ["Ga", 0.0383, 0.4406, 0.8491], ["Ga", 0.1582, 0.8161, 0.7668], ["O", 0.5959, 0.4454, 0.8703], ["O", 0.8352, 0.8269, 0.7445], ["Ga", 0.9932, 0.6691, 0.6694], ["O", 0.1677, 0.9905, 0.7528], ["O", 0.1593, 0.828, 0.8491], ["O", 0.0001, 0.0026, 0.9641], ["O", 0.1564, 0.6622, 0.6934], ["O", 0.1641, 0.5258, 0.7498], ["O", 0.0126, 0.5213, 0.6465], ["O", 0.1586, 0.2051, 0.9142], ["Ga", 0.7886, 0.3502, 0.7939], ["O", 0.0133, 0.1405, 0.7716], ["O", 0.1532, 0.8404, 0.6473], ["Ga", 0.3077, 0.3426, 0.9412], ["O", 0.0439, 0.8657, 0.8009], ["O", 0.489, 0.3375, 0.6986], ["O", 0.4881, 0.4987, 0.6464], ["O", 0.8429, 0.5193, 0.6988], ["O", 0.6734, 0.1847, 0.6968], ["O", 0.6669, 0.1684, 0.8865], ["Ga", 0.3371, 0.3307, 0.671], ["Ga", 0.8725, 0.9141, 0.8407], ["O", 0.662, 0.8229, 0.6459], ["O", 0.3416, 0.1899, 0.9619], ["Ga", 0.8297, 0.836, 0.6697], ["O", 0.9925, 0.9899, 0.6464], ["O", 0.3598, 0.5004, 0.694], ["O", 0.9577, 0.554, 0.8562], ["O", 0.67, 0.3422, 0.6459], ["O", 0.0006, 0.5098, 0.9625], ["O", 0.8361, 0.3412, 0.7521], ["Ga", 0.2099, 0.0121, 0.8289], ["Ga", 0.9989, 0.4962, 0.7258], ["O", 0.1253, 0.6748, 0.7989], ["Ga", 0.4695, 0.5109, 0.8822], ["Ga", 0.4873, 0.1541, 0.9456], ["Ga", 0.0003, 0.1433, 0.9417], ["O", 0.8384, 0.6762, 0.6458], ["O", 0.3176, 0.1688, 0.647], ["Ga", 0.6649, 0.3523, 0.6851], ["Ga", 0.4988, 0.1076, 0.7909], ["Ga", 0.3355, 0.8279, 0.9362], ["O", 0.5058, 0.6656, 0.7434], ["Ga", 0.6628, 0.0293, 0.6722], ["O", 0.5243, 0.8433, 0.9165], ["O", 0.1661, 0.3448, 0.6475], ["O", 0.5042, 0.49, 0.811], ["O", 0.8209, 0.5428, 0.7987], ["O", 0.2897, 0.1872, 0.807]]}, "definitions": "The barrier for holes is the channel's valence edge less the insulator's, and that for electrons is the insulator's conduction edge less the channel's. By our own rule, the glass's valence edge passes over one filled level for every 20 anions, which in oxides usually puts it 0.2 to 0.7 eV under the highest, and with nitrogen can put it further. Its conduction edge passes over up to as many empty levels that are spread over fewer than ten atoms.", "run_times": ["r²SCAN and HSE06 on the channel's crystal (8 atoms): 8 s on 16 vCPUs (Intel Xeon).", "melt, quench and vibrations of the glass with PET-MAD, 6 runs (125 atoms): 2,142 to 2,286 s each on 4 vCPUs (AMD EPYC).", "r²SCAN relaxation of the glass in the DFT code, 6 runs (125 atoms): 135 to 645 s each on 16 vCPUs (AMD EPYC, Intel Xeon).", "levels of the glass in the DFT code, once with HSE06 and twice with dielectric-dependent PBE0, 6 runs (125 atoms): 434 to 827 s each on 16 vCPUs (AMD EPYC).", "melt and quench of the insulator on the channel with PET-MAD, 10 runs (295 atoms): 834 to 2,271 s each on 16 vCPUs (AMD EPYC, Intel Xeon).", "r²SCAN relaxation of the stack in the DFT code, 10 runs (391 atoms): 189 to 667 s each on 16 vCPUs (AMD EPYC, Intel Xeon)."]}